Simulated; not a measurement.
{"formula": "K2LiTmCl6", "space_group": "P2_1/c", "property": "relaxed structure and formation energy", "method": {"name": "r²SCAN+rVV10", "program": "our DFT code"}, "notes": ["A learned potential took the relaxation's first steps, and DFT finished it. No distortion of lower symmetry was looked for, except any that an order of spins or orbitals brings, so the crystal may be unstable against one.", "The hull is built from a list of measured and predicted phases of these elements, in the same method. Most of those were relaxed by a learned potential and then loosely by DFT, which in a few left the potential's cell as it was.", "A label such as Cl1 counts that element's sites, in the structure's order.", "The formation energy is relative to bcc K, bcc Li, hcp Tm (taken without spin, though weak 5d moments would lower that metal by about 25 meV per atom in r²SCAN with 4f frozen) and Cl₂ molecules.", "Tm is calculated as trivalent, with its 4f electrons held in the core, so their moment and levels are left out. Its PAW file is pslibrary's, regenerated with an added f projector that was set by agreement with VASP.", "Holding 4f in the core leaves false steps in formation energy from one lanthanide to the next. The energy above the hull mostly cancels these steps. A frozen 4f shell overstates the lanthanides' contraction. In our r²SCAN tests against measured cells, insulators' volumes were typically 2% too large with Pr or Nd and 1 to 2% too small with Dy to Tm, against 0.5% too large with Y, La or Lu. Tm's empty 4f level may really lie below the conduction band, and narrow the gap.", "The gap in r²SCAN+rVV10 is usually too narrow, unless a real 4f level lies inside it."], "structure": {"cell": {"a": 6.995, "b": 7.214, "c": 12.173, "beta": 124.74}, "sites": [["K", "4e", 0.232, 0.0602, 0.7489], ["Li", "2a", 0, 0, 0], ["Tm", "2d", 0.5, 0, 0.5], ["Cl", "4e", 0.1619, 0.2039, 0.4604], ["Cl", "4e", 0.2604, 0.7041, 0.4621], ["Cl", "4e", 0.3239, 0.012, 0.2476]], "relaxed_in": "r²SCAN+rVV10", "before_relaxation": {"source": "a calculated one from the Alexandria database", "space_group": "P2_1/c", "cell": {"a": 7.183, "b": 7.364, "c": 12.444, "beta": 125.04}, "sites": [["K", "4e", 0.2352, 0.053, 0.749], ["Li", "2a", 0, 0, 0], ["Tm", "2d", 0.5, 0, 0.5], ["Cl", "4e", 0.172, 0.2063, 0.4626], ["Cl", "4e", 0.2586, 0.7114, 0.4635], ["Cl", "4e", 0.3211, 0.0141, 0.2492]]}}, "values": {"formation_energy_eV_per_atom": -2.472, "energy_above_hull_meV_per_atom": 6, "band_gap_eV": 6.08, "gap_is_direct": true, "least_direct_gap_eV": 6.08, "density_g_per_cm3": 3.07, "volume_Å3_per_atom": 25.24, "magnetic_order_without_4f_moments": "none", "dimensions_of_bonding": 3, "is_polar": false, "nearest_neighbours_Å": {"Li–Cl": 2.54, "Tm–Cl": 2.58, "K–Cl": 3.12}, "neighbours": {"K": "8 Cl at 3.12 to 3.44 Å [1 more Cl at 3.95 Å]", "Li": "6 Cl (2 at 2.54, 2 at 2.58 and 2 at 2.59 Å) [LiCl₆ octahedron]", "Tm": "6 Cl (2 at 2.58 and 4 at 2.59 Å) [TmCl₆ octahedron]", "Cl1": "1 Tm at 2.59 Å, 1 Li at 2.59 Å and 3 K (1 at 3.12, 1 at 3.35 and 1 at 3.42 Å)", "Cl2": "1 Li at 2.58 Å, 1 Tm at 2.59 Å and 3 K (1 at 3.13, 1 at 3.36 and 1 at 3.44 Å)", "Cl3": "1 Li at 2.54 Å, 1 Tm at 2.58 Å and 2 K at 3.13 and 3.15 Å"}, "lowest_mixture_of_other_formulas": [{"formula": "K2TmCl5", "space_group": "Pnma", "share_of_atoms": 0.8, "formation_energy_eV_per_atom": -2.566, "structure_is_by_analogy": true}, {"formula": "LiCl", "space_group": "Fm-3m", "share_of_atoms": 0.2, "formation_energy_eV_per_atom": -2.126, "structure_is_from": "the Materials Project"}], "energy_above_that_mixture_meV_per_atom": 6}, "notes_on_the_results": {"notes": ["Through its 6 Cl, Li shares corners with 6 Tm. Through its 6 Cl, Tm shares corners with 6 Li. That count leaves out K.", "Another structure of this formula, one from the Materials Project in space group Fm-3m, lies 23 meV per atom above the crystal.", "No moments survive from a start with parallel spins.", "The band gap is direct, at Γ. The valence bands are as high at the zone-boundary point k = (0.5, 0.5, −0.5), to within 0.01 eV. Here k is in the reciprocal axes of the conventional cell."], "on_the_method": {"known_error": "On compounds with a large volume per atom in our tests, it missed measured formation enthalpies by 0.06 eV per atom and volumes by 1.7% on average. Its competing phases and elements may have used any of our builds. Put on one zero, their energies agreed within 0.13 meV per atom in nine of ten, but about one magnetic run in fifty ended in another state."}}, "run_times": {"relaxation_and_ground_state": ["The learned potential PET-OMat, first guess at the structure, which DFT may not use (20 atoms): 13 s on 4 vCPUs (AMD EPYC).", "Our DFT code, r²SCAN+rVV10 single point, 2 runs (20 atoms): 8 s (72 k-points) and 9 s (24 k-points, spin-polarised) on 16 vCPUs (Intel Xeon).", "Our DFT code, r²SCAN+rVV10 relaxation (20 atoms, 24 k-points, 5 steps): 18 s on 16 vCPUs (Intel Xeon).", "Our DFT code, r²SCAN+rVV10 single point with band energies, 2 runs (20 atoms, 24 k-points): 12 s (bands at 25 k-points) and 15 s (bands at 54 k-points) on 16 vCPUs (Intel Xeon).", "Together these used 17 vCPU-minutes."]}}